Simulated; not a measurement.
{"material": "amorphous Sn₄₇In₄₄W₉ oxide", "nominal_atomic_percent": {"In": 15.33, "O": 65.16, "Sn": 16.38, "W": 3.14}, "how_its_cells_were_made": "The learned potential PET-MAD-S 1.6 cooled 6 melts of about 102 atoms (starting temperature 3500 to 4000 K) at 77 to 88 K/ps, with its pressure corrected to DFT's, to 45% of their starting temperature, and then to 300 K in a few ps. VASP, in r²SCAN+rVV10 without spin, then relaxed each glass's atoms and volume at 0 K. Springs kept the hot anions from pairing. So fast a quench leaves more disorder than a real glass has, and the composition may really crystallise or unmix.", "cell": "Number 1 of 6. One cell's values scatter about the glass's.", "atoms_in_the_cell": {"In": 16, "O": 67, "Sn": 17, "W": 3}, "structure": {"method": "A learned potential's quench, last relaxed in r²SCAN+rVV10 by our DFT code.", "cubic_cell_side_angstrom": 11.121, "positions_angstrom": {"In": [[7.23, 3.47, 5.61], [8.12, 4.06, 2.14], [9.47, 8.31, 4.91], [3.04, 2.99, 8.67], [8.02, 6.66, 10.4], [10.53, 2.82, 7.56], [10.27, 8.13, 8.13], [6.03, 0.6, 4.64], [8.35, 5.86, 7.3], [2.96, 10.52, 4.72], [0.8, 0.74, 10.38], [1.63, 8.54, 10.86], [10.78, 6.22, 1.67], [8.58, 10.86, 8.12], [0.21, 10.24, 2.56], [5.53, 8.36, 4.44]], "O": [[1.47, 0.59, 5.87], [5.1, 5.66, 9.25], [2.16, 1.88, 0.46], [3.51, 8.43, 3.85], [7.7, 1.65, 8.81], [1.43, 6.93, 4.56], [9.34, 9.36, 6.73], [4.98, 7.6, 7.04], [10.11, 4.3, 3.17], [8.75, 5.77, 1.17], [2.28, 9.39, 6.41], [4.1, 1.05, 3.92], [3.71, 3.26, 2.19], [1.76, 5.62, 2.22], [6.11, 3.6, 1.46], [6.57, 5.37, 6.28], [1.0, 8.19, 2.29], [6.52, 10.59, 8.03], [6.67, 0.24, 2.67], [6.39, 1.74, 6.32], [4.01, 5.06, 0.59], [2.95, 7.37, 9.64], [9.84, 0.74, 10.39], [0.28, 6.92, 10.82], [10.6, 1.29, 3.39], [9.29, 10.41, 2.12], [4.03, 6.0, 3.21], [0.98, 7.37, 7.78], [0.16, 4.4, 0.61], [9.65, 7.34, 3.05], [8.71, 2.26, 1.26], [10.04, 6.66, 6.2], [7.36, 7.47, 8.5], [6.7, 5.55, 3.0], [7.63, 4.15, 10.23], [10.25, 3.31, 9.56], [7.38, 10.9, 11.04], [8.51, 0.21, 4.83], [9.32, 9.37, 9.42], [7.83, 2.74, 3.77], [6.05, 8.52, 2.28], [5.03, 10.08, 5.39], [5.54, 8.71, 10.55], [8.36, 8.26, 0.63], [5.28, 3.72, 4.32], [1.06, 4.36, 5.0], [0.27, 10.04, 0.45], [9.62, 6.19, 9.04], [8.78, 3.89, 6.92], [1.43, 2.8, 2.76], [10.6, 2.42, 5.5], [0.6, 4.59, 7.77], [4.31, 0.0, 0.88], [6.26, 6.23, 0.35], [3.16, 7.83, 1.15], [10.97, 9.73, 4.54], [3.85, 1.11, 7.81], [4.38, 3.63, 7.26], [2.94, 6.13, 6.73], [10.18, 0.75, 7.4], [1.39, 1.67, 8.57], [2.1, 10.9, 2.82], [3.92, 9.59, 8.44], [2.1, 4.31, 10.0], [4.98, 2.6, 9.76], [7.48, 7.8, 4.41], [1.37, 10.1, 9.24]], "Sn": [[10.5, 0.32, 5.47], [5.79, 8.83, 8.52], [5.98, 10.14, 1.07], [2.26, 11.04, 7.68], [7.72, 7.28, 2.35], [2.94, 7.99, 7.67], [0.91, 5.93, 6.29], [4.83, 5.52, 7.25], [5.77, 1.44, 8.2], [2.14, 3.97, 0.93], [5.69, 4.27, 10.67], [4.44, 6.99, 10.96], [8.67, 2.41, 10.39], [3.3, 1.2, 2.09], [9.2, 10.06, 0.15], [0.19, 5.1, 9.77], [8.55, 0.99, 2.93]], "W": [[0.16, 3.2, 3.93], [2.35, 7.23, 3.02], [5.04, 4.54, 2.81]]}}, "density": {"method": "The volume that VASP's r²SCAN+rVV10 gave after the learned potential's quench.", "known_error": "It was 4% from the measured density (root mean square) in 45 oxide glasses and dense films.", "g_per_cm3": 6.61}, "thermal_conductivity": {"method": "Calculated by the harmonic theory of Allen and Feldman, in r²SCAN+rVV10 without spin, by our plane-wave PAW DFT code. That relaxed the cell's atoms again at its volume, to 0.003 eV/Å, and found its force constants by perturbation theory, at 500 eV and Γ. They were interpolated to 4×4×4 wavevectors, with the long-ranged forces of the Born charges. A mode's diffusivity sums its couplings to the others by the heat flux, and we gave that sum's delta function a Gaussian's standard deviation of 1 meV, which is four spacings of the lower half of the modes. The modes have Bose–Einstein statistics, and the structure is frozen at every temperature. Anharmonicity, the long free paths of sound waves, any electrons' heat and a film's interfaces are left out.", "known_error": "It usually reads low, and it failed its check on films. For about 55 bulk oxide glasses at room temperature, it gave a median 0.8 of the measured value, and 0.65 to 1.1 for eight in ten. About a quarter of those were measured as diffusivities, which we multiplied by our own heat capacities. For 19 oxide and nitride films the median was 0.8 too, but that range was 0.5 to 1.6, and it predicted the changes between one laboratory's films no better than assuming none. In–Zn and In–Ga–Zn oxides read 0.45 to 0.75, and no oxide of Hf or Zr could be checked. Other temperatures are nearly unchecked, and the cold values can be much lower still, as Si₃N₄'s was at 100 K.", "cautions": ["Some of these results are doubtful; see the notes after them."], "at_300_k_w_per_m_k": 0.757, "along_x_y_and_z_at_300_k_w_per_m_k": [0.796, 0.758, 0.717], "by_temperature_w_per_m_k": {"100 K": 0.425, "150 K": 0.557, "200 K": 0.649, "250 K": 0.713, "300 K": 0.757, "400 K": 0.812, "500 K": 0.842, "600 K": 0.859}, "notes_on_the_results": {"cautions": ["In this cell, some interpolated modes away from Γ are imaginary, and are left out."]}}, "dielectric_response": {"method": "Perturbation theory in r²SCAN+rVV10 by our DFT code, on a shifted 2×2×2 mesh, with the ions' part from the harmonic modes at Γ. One soft mode can dominate that part in a cell.", "known_error": "These weren't themselves checked against measurements. In 356 oxide cells both constants were a median 2% above those of a method in VASP, whose static constant erred by about 25% against measured oxides. That one was 1.6 to 1.8 times too high for five of nine films with much La or Zr, and only 0.4 to 0.6 of the four highest measured constants, those of Nb₂O₅, SrTa₂O₆, LaLuO₃ and a bismuth borate.", "electronic_dielectric_constant": 4.32, "static_dielectric_constant": 17.7, "mean_born_charges_e": {"In": 3.34, "O": -2.12, "Sn": 4.14, "W": 5.99}}, "run_times": ["r²SCAN+rVV10 relaxation, perturbation theory with a field and Allen–Feldman sums in our DFT code (103 atoms): 831 s on 16 vCPUs (AMD EPYC)."]}